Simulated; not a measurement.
{"formula": "C6H9Br2IN2", "space_group": "P-1", "property": "band gap under pressure", "method": {"name": "r²SCAN+rVV10, from cells of slightly less and more volume with the shape and atoms relaxed, at 0 K", "program": "dft", "known_error": "In our tests of r²SCAN on nine mostly stiff crystals without moments, the gap's dE/d ln V was on average 1.0 eV from the measured one and its dE/dP 7 meV per GPa, though a soft crystal's error per GPa can be many times that."}, "notes": ["Its molecules, chains or layers are only weakly bound to one another, so the modulus, and any slope per GPa, is rough.", "The slopes leave out spin–orbit coupling, which can change them.", "The remaining notes are on the crystal's structure and ground state.", "In a crystal of molecules, the gap in r²SCAN+rVV10 was typically 35 to 45% narrower than by G₀W₀ in our tests.", "With spin–orbit coupling a gap in r²SCAN+rVV10 is usually too narrow, so it needn't be nearer the real one than the gap without."], "caution": "Some of these results are doubtful; see the notes after them.", "values": {"gap_slope_with_pressure_meV_per_GPa": -72.4, "gap_slope_with_log_volume_eV": 0.86, "least_direct_gap_slope_with_log_volume_eV": 0.5, "hydrostatic_bulk_modulus_GPa": 11.9}, "structure": {"cell": {"a": 8.101, "b": 8.362, "c": 9.243, "alpha": 107.75, "beta": 116.44, "gamma": 97.65}, "sites": [["C", "2i", 0.0587, 0.2049, 0.4074], ["C", "2i", 0.0814, 0.7247, 0.5827], ["C", "2i", 0.0892, 0.6789, 0.4267], ["C", "2i", 0.1833, 0.2218, 0.6987], ["C", "2i", 0.1954, 0.1749, 0.5493], ["C", "2i", 0.3473, 0.0972, 0.5387], ["H", "2i", 0.0391, 0.3213, 0.8209], ["H", "2i", 0.064, 0.171, 0.2867], ["H", "2i", 0.187, 0.703, 0.6925], ["H", "2i", 0.2145, 0.5627, 0.2895], ["H", "2i", 0.281, 0.207, 0.8167], ["H", "2i", 0.2856, -0.0168, 0.4128], ["H", "2i", 0.3166, 0.5848, 0.5068], ["H", "2i", 0.4605, 0.193, 0.5469], ["H", "2i", 0.4167, 0.0561, 0.6465], ["N", "2i", 0.0452, 0.2925, 0.708], ["N", "2i", 0.2233, 0.6131, 0.408], ["I", "2i", 0.3014, 0.0617, 0.1002], ["Br", "2i", 0.1492, 0.7129, 0.0242], ["Br", "2i", 0.456, 0.4086, 0.1905]], "relaxed_in": "r²SCAN+rVV10", "starting_structure": "a measured one from the Crystallography Open Database"}, "ground_state": {"method": "r²SCAN+rVV10", "program": "dft", "energy_above_hull_meV_per_atom": 185, "band_gap_eV": 2.26, "band_gap_with_spin_orbit_eV": 2.14, "magnetic_order": "none"}, "notes_on_the_results": {"notes": ["With 2% less and more volume (steps of 0.02 in ln V), and the shape and atoms relaxed, the pressure changes by +0.26 and −0.22 GPa, which is a bulk modulus of 11.9 GPa. Each 1% of volume changes a by 0.56%, b by 0.10% and c by 0.28%, and the angles too.", "The r²SCAN+rVV10 gap changes by −16 meV when squeezed and by +18 meV when stretched, so dE/d ln V is 0.86 eV and dE/dP is −72.4 meV per GPa.", "The least direct gap changes by −13 meV when squeezed and by +7 meV when stretched, so its dE/d ln V is 0.50 eV and its dE/dP is −42.4 meV per GPa. The two sides differ, so that slope is rough.", "A slope of under 1 eV in the volume is within the method's error, so even its sign is unsure.", "The remaining notes are on the crystal's structure and ground state.", "Its volume ends 7% smaller than in the measured structure from which it began. The calculation leaves out thermal and zero-point expansion."]}, "run_times": {"this_property": ["r²SCAN+rVV10 relaxation in a fixed cell, 11 runs (40 atoms, 80 k-points): from 30 s (1 step) to 2.2 min (8 steps) on 16 vCPUs, summing to 14 min.", "r²SCAN+rVV10 single point with band energies, 3 runs (40 atoms, 3×3×3 k-mesh): from 13 s to 44 s (both of those: bands at 54 k-points) on 16 vCPUs, summing to 75 s.", "Together these used 4.0 vCPU-hours."]}}